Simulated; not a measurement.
{"formula": "Sc2In3", "space_group": "P4/m", "property": "relaxed structure and formation energy", "method": {"name": "r²SCAN", "program": "dft", "known_error": "On alloys and other crystals with few anions or none in our tests, it missed measured formation enthalpies by 0.05 eV per atom and volumes by 1.5% on average. Its competing phases and elements may have used any of our builds. Put on one zero, their energies agreed within 0.13 meV per atom in nine of ten, but about one magnetic run in fifty ended in another state."}, "notes": ["A learned potential took the relaxation's first steps, and DFT finished it. No distortion of lower symmetry was looked for, except any that an order of spins or orbitals brings, so the crystal may be unstable against one.", "The hull is built from a list of measured and predicted phases of these elements, in the same method. Most of those were relaxed by a learned potential and then loosely by DFT, which in a few left the potential's cell as it was.", "In our tests the cohesive energies of 22 transition metals missed by 0.4 eV per atom on average, and a compound carries its elements' errors in proportion.", "The states at the Fermi level are averaged over about 0.1 eV.", "A label such as In1 counts that element's sites, in the structure's order.", "The formation energy is relative to hcp Sc (ferromagnetic in r²SCAN, unlike the real metal; the moments lower that metal by about 40 meV per Sc atom) and tetragonal In.", "Our list of phases has no other structure of this formula, so none was compared."], "caution": "Some of these results are doubtful; see the notes after them.", "values": {"formation_energy_eV_per_atom": -0.484, "energy_above_hull_meV_per_atom": 19, "cohesive_energy_eV_per_atom": 3.53, "band_gap_eV": 0.0, "states_at_fermi_level_per_eV_per_atom": 0.66, "unenhanced_sommerfeld_coefficient_mJ_per_K2_per_mol_of_atoms": 1.57, "density_g_per_cm3": 6.39, "volume_Å3_per_atom": 22.59, "magnetic_order": "ferromagnetic", "kind_of_order_is_decided_in_this_method": false, "net_moment_μB_per_formula_unit": 0.33, "dimensions_of_bonding": 3, "is_polar": false, "nearest_neighbours_Å": {"In–In": 3.02, "Sc–In": 3.03}, "neighbours": {"Sc": "9 In at 3.03 to 3.22 Å and 3 Sc (2 at 3.31 and 1 at 3.32 Å) [cuboctahedron]", "In1": "4 Sc at 3.03 Å and 8 In at 3.25 Å [cuboctahedron]", "In2": "4 In at 3.12 Å and 8 Sc at 3.22 Å [cuboctahedron]", "In3": "6 In at 3.02 to 3.36 Å and 6 Sc (2 at 3.07, 2 at 3.11 and 2 at 3.19 Å) [cuboctahedron]"}, "lowest_mixture_of_other_formulas": [{"formula": "ScIn2", "space_group": "Cmmm", "share_of_atoms": 0.6, "formation_energy_eV_per_atom": -0.467, "structure_is_from": "the Materials Project"}, {"formula": "ScIn", "space_group": "P4/mmm", "share_of_atoms": 0.4, "formation_energy_eV_per_atom": -0.556, "structure_is_from": "the Materials Project"}], "energy_above_that_mixture_meV_per_atom": 19}, "structure": {"cell": {"a": 7.149, "c": 4.421}, "sites": [["Sc", "4j", 0.1967, 0.3762, 0], ["In", "1a", 0, 0, 0], ["In", "1d", 0.5, 0.5, 0.5], ["In", "4k", 0.104, 0.6841, 0.5]], "relaxed_in": "r²SCAN", "before_relaxation": {"source": "a calculated one, made by putting other elements into a structure from the Materials Project or the Crystallography Open Database and relaxing it with the learned potential PET-OMat", "space_group": "P4/m", "cell": {"a": 7.176, "c": 4.46}, "sites": [["Sc", "4j", 0.1963, 0.3737, 0], ["In", "1a", 0, 0, 0], ["In", "1d", 0.5, 0.5, 0.5], ["In", "4k", 0.1046, 0.683, 0.5]]}}, "notes_on_the_results": {"notes": ["The relaxed crystal is itself among the listed phases, one from Alexandria.", "The magnetic order is undecided, since the lowest states are too close to rank with confidence. DFT often gives a metal weak moments that the real one lacks, so this one's may not be real."]}, "run_times": {"relaxation_and_ground_state": ["r²SCAN single point, 6 runs (10 atoms): from 13 s (192 k-points, light settings) to 28 s (192 k-points, spin-polarised, light settings) on 4 vCPUs (AMD EPYC), summing to 2.1 min.", "r²SCAN single point, 6 runs (spin-polarised): from 10 s to 16 s (both of those: 20 atoms, 96 k-points, light settings) on 16 vCPUs (AMD EPYC), summing to 82 s.", "r²SCAN relaxation, 4 runs (10 atoms): from 12 s (400 k-points, 4 steps) to 35 s (400 k-points, spin-polarised, 4 steps) on 16 vCPUs (AMD EPYC), summing to 1.8 min.", "r²SCAN single point with band energies (10 atoms, 400 k-points, bands at 149 k-points, spin-polarised): 24 s on 16 vCPUs (AMD EPYC).", "Together these used 66 vCPU-minutes."]}}